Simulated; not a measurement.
{"formula": "NiIn2SnO6", "space_group": "R3", "property": "effective masses", "method": {"name": "r²SCAN+U without spin–orbit coupling or phonons, as the bare bands' conductivity masses, averaged over each edge's carriers at 300 K", "program": "The DFT code and BoltzTraP2 26.3.1"}, "notes": ["A carrier's mass is the harmonic mean over directions.", "The distance to the next band is the least at one k-point, among the states within 0.1 eV of the edge.", "The moments are held in their order, which a real crystal may have lost at 300 K. Another order, even of nearly the same energy, can halve or double a heavy mass.", "These masses can depend strongly on the U, and with the same U two codes differed by a quarter in one of our tests. Real carriers in such a crystal may hop as small polarons, which are left out.", "The remaining notes are on the crystal's structure and ground state.", "In our tests on oxides of divalent Mn or Ni, the gap in r²SCAN with a U was mostly too narrow, by up to 1.8 eV.", "r²SCAN+U can choose the wrong magnetic order, or give one to a crystal that really has none."], "caution": "Some of these results are doubtful; see the notes after them.", "values": {"electron_mass_mₑ": 0.24, "electron_masses_by_direction_mₑ": {"in the ab plane": 0.23, "along c": 0.24}, "electron_density_of_states_mass_mₑ": 0.23, "effective_density_of_conduction_states_at_300_K_per_cm3": 2.8e+18, "distance_to_the_next_conduction_band_of_its_spin_eV": 2.4, "hole_mass_mₑ": 8.8, "hole_masses_by_direction_mₑ": {"in the ab plane": 6.8, "along c": 21}, "hole_density_of_states_mass_mₑ": 14, "effective_density_of_valence_states_at_300_K_per_cm3": 1.4e+21, "distance_to_the_next_valence_band_of_its_spin_eV": 0.0}, "structure": {"cell": {"a": 5.378, "c": 14.243}, "sites": [["Ni", "3a", 0, 0, 0], ["In", "3a", 0, 0, 0.2129], ["In", "3a", 0, 0, 0.7122], ["Sn", "3a", 0, 0, 0.5009], ["O", "9b", 0.0183, 0.7137, 0.5996], ["O", "9b", 0.0218, 0.3111, 0.1007]], "relaxed_in": "r²SCAN+U (U = 2.4 eV on Ni)", "starting_structure": "a calculated one from the Alexandria database"}, "ground_state": {"method": "r²SCAN+U", "program": "dft", "energy_above_hull_meV_per_atom": 39, "magnetic_order": "antiferromagnetic"}, "notes_on_the_results": {"notes": ["The magnetic cell is twice as large as the crystal's primitive cell. That folds the bands, so the next band can be the same one, brought from another wavevector."], "on_the_method": {"known_error": "We have no test on magnets or on bands as narrow as its holes', whose masses depend strongly on the functional and the U, and whose real carriers often hop as small polarons."}}, "run_times": {"this_property": ["r²SCAN+U single point with band energies, 7 runs (20 atoms, 196 k-points, spin-polarised): from 18 s (bands at 1 k-point) to 2.2 min (bands at 320 k-points) on 16 vCPUs (AMD EPYC), summing to 7.2 min.", "BoltzTraP2, band interpolation and Boltzmann transport (20 atoms, 10 bands, 481 irreducible k-points): 37 s on 4 vCPUs (AMD EPYC).", "Together these used 2.0 vCPU-hours."]}}